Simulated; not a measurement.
{"material": "amorphous Sb₁₆Se₅₀Te₃₄", "nominal_atomic_percent": {"Sb": 16.0, "Se": 50.0, "Te": 34.0}, "how_its_cells_were_made": "A learned potential (a NEP) cooled 6 melts of about 100 atoms (starting temperature 1200 K) at 0.7 K/ps, under 0.3 GPa, and another, PET-MAD, annealed them. VASP, in r²SCAN+rVV10 without spin, then relaxed each glass's atoms and volume at 0 K. The melts were cooled under a load, which was chosen to bring six trial glasses near their measured densities. So fast a quench leaves more disorder than a real glass has, and the composition may really crystallise or unmix.", "cell": "Number 5 of 6. One cell's values scatter about the glass's.", "atoms_in_the_cell": {"Sb": 16, "Se": 50, "Te": 34}, "structure": {"method": "A learned potential's quench, last relaxed in r²SCAN+rVV10 by our DFT code.", "cubic_cell_side_angstrom": 14.91, "positions_angstrom": {"Sb": [[6.75, 6.47, 12.1], [9.45, 9.75, 7.69], [13.22, 5.49, 3.15], [1.73, 0.35, 7.69], [13.32, 14.82, 5.13], [12.37, 0.87, 8.95], [0.86, 4.61, 0.28], [5.71, 11.3, 7.31], [2.44, 8.42, 6.91], [3.24, 7.32, 2.2], [8.36, 3.86, 14.33], [14.45, 13.7, 11.43], [5.9, 13.68, 10.1], [13.13, 11.95, 0.26], [14.38, 3.53, 10.6], [1.37, 8.54, 14.27]], "Se": [[0.25, 12.42, 1.89], [11.49, 13.27, 1.76], [5.7, 1.9, 1.28], [10.77, 13.84, 9.51], [5.94, 4.92, 13.99], [13.54, 3.47, 14.3], [10.46, 2.66, 8.4], [14.82, 1.68, 6.35], [7.38, 4.44, 10.56], [12.77, 1.52, 11.45], [1.67, 9.43, 1.89], [0.05, 0.05, 13.68], [12.73, 9.52, 1.19], [10.03, 14.24, 13.27], [6.05, 1.31, 9.19], [9.78, 7.58, 6.22], [1.69, 3.92, 12.04], [13.19, 4.92, 12.49], [11.07, 11.38, 6.44], [1.35, 0.36, 10.33], [3.0, 1.5, 4.03], [9.87, 0.05, 6.49], [8.25, 5.86, 1.32], [9.01, 1.29, 4.65], [2.29, 9.24, 9.92], [5.67, 7.45, 6.16], [5.55, 10.57, 11.02], [3.98, 12.76, 8.54], [14.81, 8.74, 6.77], [7.02, 1.76, 12.55], [12.18, 1.7, 3.62], [2.8, 10.79, 5.56], [7.62, 12.61, 8.47], [6.18, 12.8, 2.12], [3.4, 6.97, 14.45], [9.85, 5.2, 2.96], [3.18, 14.06, 4.27], [11.43, 9.06, 9.21], [5.77, 5.67, 7.66], [0.27, 3.86, 2.7], [1.79, 6.64, 4.81], [14.69, 6.55, 10.01], [9.35, 6.35, 12.48], [5.69, 9.25, 9.08], [14.51, 6.85, 0.32], [8.75, 1.82, 1.17], [0.93, 11.63, 12.3], [0.3, 12.9, 7.88], [2.2, 3.22, 8.22], [11.56, 4.55, 1.36]], "Te": [[3.36, 4.62, 5.21], [3.97, 11.34, 1.87], [10.74, 1.43, 14.55], [9.43, 12.73, 5.04], [12.08, 3.81, 5.15], [7.34, 2.84, 5.78], [5.31, 1.3, 6.75], [5.5, 8.97, 2.88], [10.14, 7.97, 14.31], [3.19, 2.13, 1.56], [2.06, 13.65, 14.55], [6.99, 9.38, 14.46], [6.07, 0.14, 14.24], [9.45, 10.15, 3.14], [11.38, 4.88, 9.23], [14.83, 10.15, 10.43], [5.0, 4.66, 2.96], [0.51, 6.11, 7.53], [9.01, 0.17, 11.06], [7.87, 10.58, 12.11], [14.42, 14.84, 2.52], [3.71, 0.26, 12.76], [12.19, 9.93, 3.64], [5.71, 13.71, 4.48], [8.2, 5.88, 8.62], [4.51, 10.8, 14.12], [6.89, 6.57, 4.0], [12.02, 6.51, 7.01], [2.04, 6.84, 11.13], [12.36, 8.78, 12.77], [0.4, 11.62, 5.73], [9.56, 11.83, 0.89], [11.52, 10.81, 11.13], [3.55, 3.09, 10.35]]}}, "density": {"method": "The volume that VASP's r²SCAN+rVV10 gave after the learned potential's quench.", "known_error": "It was about 4% under the measured density in 32 chalcogenide glasses and films.", "g_per_cm3": 5.13}, "thermal_conductivity": {"method": "Calculated by the harmonic theory of Allen and Feldman, in r²SCAN+rVV10 without spin, by our plane-wave PAW DFT code. That relaxed the cell's atoms again at its volume, to 0.003 eV/Å, and found its force constants by perturbation theory, at 300 eV and Γ. They were interpolated to 4×4×4 wavevectors, with the long-ranged forces of the Born charges. A mode's diffusivity sums its couplings to the others by the heat flux, and we gave that sum's delta function a Gaussian's standard deviation of 0.3 meV, which is four spacings of the lower half of the modes. The modes have Bose–Einstein statistics, and the structure is frozen at every temperature. Anharmonicity, the long free paths of sound waves, any electrons' heat and a film's interfaces are left out.", "known_error": "It usually reads low, and it failed its check on changes. For about 35 chalcogenide glasses and films at room temperature, it gave a median of about 0.75 of the measured value, and 0.6 to 1.15 for eight in ten. Most bulk selenides read about 0.7, as did Ge₂Sb₂Te₅, the best-measured film, while one laboratory's films and two Te-rich glasses mostly read high. It followed the changes among bulk Ge–Ga–Se glasses, but among like tellurides it did worse than assuming none. Other temperatures are unchecked, and many such glasses soften or crystallise below 600 K.", "at_300_k_w_per_m_k": 0.137, "along_x_y_and_z_at_300_k_w_per_m_k": [0.126, 0.146, 0.139], "by_temperature_w_per_m_k": {"100 K": 0.128, "150 K": 0.133, "200 K": 0.136, "250 K": 0.137, "300 K": 0.137, "400 K": 0.138, "500 K": 0.138, "600 K": 0.138}}, "run_times": ["r²SCAN+rVV10 relaxation, perturbation theory with a field and Allen–Feldman sums in our DFT code (100 atoms): 3,537 s on 16 vCPUs (AMD EPYC)."]}